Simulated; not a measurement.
{"formula": "Ta4SnC2As", "space_group": "P-6m2", "property": "optical response and colour of a metal", "method": {"name": "r²SCAN", "program": "dft", "known_error": "In our tests on 21 metals, its reflectance near 633 nm missed the measured one by 4 percentage points in the median, but by 19 to 28 in copper, TiN and AuAl₂, and in an earlier test by 38 in VN."}, "notes": ["The spectrum is that of independent particles, without local fields or spin–orbit coupling. The free electrons' damping isn't calculated, but taken as 0.1 eV. The transitions between bands are smeared by 0.1 eV, and their lifetimes, which would smooth peaks and dips, are left out.", "A reflectance is a flat surface's at normal incidence, and the colour is that of its mirror reflection in daylight. They and ε are means over polarisations. The film is free-standing and has that mean ε, and the sunlight is AM1.5G. The sphere is far smaller than the wavelength, and a value for a range is a mean over photon energy.", "The lowest plasmon is taken as the first energy at which ε₁ rises through zero with an ε₂ under 2, or under 5 if that zero is sharp. The strongest peak of energy loss can lie far higher. Over 8 eV ε₁ often grazes zero, so the plasmon can be many eV wide, and another zero could have counted. Its energy hasn't been tested against measurement.", "The remaining notes are on the crystal's structure and ground state.", "r²SCAN puts grey tin, the reference for Sn, about 0.1 eV per atom too far below white tin, the metal (against the real difference in Mehl et al., arXiv:2010.07168). So a metal's formation energy can be about 0.1 eV too high for each Sn atom, as our fit to measured intermetallics also finds, with a wide scatter. That changes its energy above the hull only where elemental Sn is a competing phase."], "values": {"unscreened_plasma_energy_of_free_electrons_eV": 4.95, "least_unscreened_plasma_energy_over_polarisations_eV": 3.72, "polarisation_of_plasmon_and_onset": "across c", "lowest_plasmon_eV": 21.34, "interband_onset_eV": null, "reflectance_percent": {"450 nm": 49, "550 nm": 51, "633 nm": 53, "650 nm": 55}, "permittivity_at_633_nm": {"ε1": -0.2, "ε2": 19}, "interband_ε2": {"0.5 eV": 54, "0.75 eV": 50, "1 eV": 37, "1.25 eV": 25, "1.5 eV": 29, "2 eV": 19, "3 eV": 13, "5 eV": 12}, "plasmonic_quality_−ε1/ε2_at_633_nm": 0.01, "colour_CIELAB": {"L*": 77, "a*": 1, "b*": 2, "C*": 2}, "sunlight_absorbed_by_an_opaque_piece_percent": 41, "daylight_through_a_10_nm_film_percent": 24, "width_of_hyperbolic_range_eV": 0.0, "absorption_of_a_small_sphere_in_water_um2_per_um3": {"400 to 700 nm": 15, "700 to 1350 nm": 5.0}, "mean_interband_ε2_from_800_to_2500_nm": 38}, "structure": {"cell": {"a": 3.303, "c": 12.673}, "sites": [["Ta", "2g", 0, 0, 0.355], ["Ta", "2h", "1/3", "2/3", 0.1792], ["Sn", "1a", 0, 0, 0], ["C", "2i", "2/3", "1/3", 0.2646], ["As", "1d", "1/3", "2/3", 0.5]], "relaxed_in": "r²SCAN", "starting_structure": "a calculated one from the Open Quantum Materials Database"}, "ground_state": {"method": "r²SCAN", "program": "dft", "energy_above_hull_meV_per_atom": 80, "magnetic_order": "none"}, "notes_on_the_results": {"notes": ["The free electrons' plasma energy is 4.95 eV (5.5 across c and 3.7 along c). The plasmon is given for light polarised across c, where the crystal conducts best. That polarisation's ε₁ first rises through zero at 1.32 eV, but with an ε₂ of 25 that is too damped to count as a plasmon. The lowest zero that is sharp, or has little loss, is the plasmon at 21.34 eV.", "Up to 8 eV, the mean ε₂ of the transitions between bands has local peaks of 53 at 0.5 eV and 16 at 4.0 eV. For light polarised across c, the ε₂ of the transitions between bands is already over 1 at 0.3 eV, the lowest energy that is looked at, so no onset is given. A clear window, in which it stays under 1 just above the plasmon, is looked for only where the plasmon lies under 5 eV.", "At 633 nm, by axis, ε is −1.1 + 15i across c and 1.6 + 28i along c. Depending on the polarisation, it reflects 51% across c and 58% along c, a contrast of 7 points.", "The absorption of a small sphere of it in water has no strong, clear peak between 0.5 and 5 eV, but rises to 44 μm² per μm³ by 5 eV. The sphere's plasmon needs ε₁ near −3.5 and a small ε₂.", "From 2.09 eV to 3.15 eV, ε₁ is negative for one polarisation and positive for another, and that is the widest of several such stretches. But to count as hyperbolic it has to be larger in size than ε₂ in both, and no such range is 0.05 eV wide. Within that stretch it comes nearest at 2.48 eV, where ε is 3.8 + 16i across c and −5.4 + 22i along c."]}, "run_times": {"this_property": ["r²SCAN single point with independent-particle optics (8 atoms, 676 k-points, 103 bands, k·p interpolation between the k-points): 75 s on 4 vCPUs (AMD EPYC)."]}}